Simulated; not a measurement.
{"formula": "Sc2O3", "space_group": "Ia-3", "property": "relaxed structure and ground state", "method": {"name": "HSEsol", "program": "dft", "in_general": "The crystal is relaxed with density functional theory in a plane-wave PAW code, using HSEsol, a hybrid of PBEsol with a quarter of exact exchange at short range, with spin. DFT starts from a learned potential's guess (PET-MAD or PET-OMat) where that lies near the starting structure, and from the starting structure too where the guess goes far. A few collinear magnetic orders are tried wherever a moment survives, and the relaxation keeps the starting symmetry unless such an order lowers it. All this is at 0 K, for perfectly ordered crystals, without zero-point energy, spin–orbit coupling, a Hubbard U or long-range dispersion forces. Here r²SCAN relaxes each crystal first and searches its magnetic orders. HSEsol then relaxes it again on a coarser k-mesh, and its energy is corrected to the usual mesh by the change that r²SCAN shows between the two. In HSE06, where we tested it, that leaves an error of about 2 meV per atom in an insulator, and up to 20 in a metal. Where both functionals give a crystal no moments and a gap of over 0.15 eV, and r²SCAN shows that the coarser mesh displaces its structure, that is corrected in the same way.", "caveats": ["HSEsol keeps HSE06's screening length, which HSE06's authors chose partly by its agreement with 13 solids' measured band gaps, and this crystal may have been among them."]}, "structure": {"cell": {"a": 9.752}, "sites": [["Sc", "8a", 0, 0, 0], ["Sc", "24d", 0.2859, 0, 0.25], ["O", "48e", 0.0957, 0.1413, 0.6312]], "relaxed_in": "HSEsol", "starting_structure": "a measured one from the Crystallography Open Database", "before_relaxation": {"space_group": "Ia-3", "cell": {"a": 9.835}, "sites": [["Sc", "8a", 0, 0, 0], ["Sc", "24d", 0.2849, 0, 0.25], ["O", "48e", 0.0954, 0.1412, 0.6313]]}}, "values": {"volume_Å3_per_atom": 11.59, "density_g_per_cm3": 3.95, "formation_energy_eV_per_atom": -3.84, "band_gap_eV": 5.69, "least_direct_gap_eV": 5.69, "magnetic_order": "none"}, "measured": ["Measured at an unlisted temperature: a = 9.835 Å (Crystal Growth & Design, 2010; COD 4501808). The relaxed volume is 2.5% smaller. In the measured cell, the relaxed fractional coordinates put every atom within 0.01 Å of its measured place."], "notes_on_the_results": {"notes": ["Relaxed Sc₂O₃: space group Ia-3, 40 atoms in the primitive cell, 11.59 Å³ per atom, 3.95 g/cm³", "Neighbours: Sc1 has 6 O at 2.10 Å [ScO₆ octahedron, angles 81 to 99°]. Sc2 has 6 O (2 at 2.07, 2 at 2.10 and 2 at 2.14 Å). O has 4 Sc (1 at 2.07, 2 at 2.10 and 1 at 2.14 Å). The shortest Sc–Sc distance is 3.21 Å.", "Formation energy: −3.840 eV per atom, from hcp Sc (space group P6_3/mmc, ferromagnetic in the lowest state that our search found in HSEsol, unlike the real metal) and O₂ molecules.", "Magnetism: no moments.", "r²SCAN had relaxed the crystal to 11.89 Å³ per atom.", "Band gap (HSEsol): 5.69 eV, direct, at Γ. On this structure r²SCAN's gap is 4.50 eV, and direct."]}, "run_times": {"this_calculation": ["The learned potential PET-MAD, first guess at the structure, which DFT may not use (40 atoms): 12 s on 4 vCPUs (AMD EPYC).", "r²SCAN single point, 2 runs (40 atoms): 5 s (2×2×2 k-mesh) and 25 s (3×3×3 k-mesh, spin-polarised) on 4 vCPUs (AMD EPYC).", "r²SCAN single point, 2 runs (40 atoms, 5×5×5 k-mesh): 9 to 10 s each on 16 vCPUs.", "r²SCAN relaxation (40 atoms, 3×3×3 k-mesh, 4 steps): 12 s on 16 vCPUs (AMD EPYC).", "HSEsol relaxation (40 atoms, 2×2×2 k-mesh, 4 steps): 2.4 min on 16 vCPUs (AMD EPYC).", "r²SCAN single point with band energies (40 atoms, 3×3×3 k-mesh, bands at 25 k-points): 9 s on 16 vCPUs (AMD EPYC).", "r²SCAN single point with band energies (40 atoms, 3×3×3 k-mesh, bands at 2 k-points): 9 s on 4 vCPUs (AMD EPYC).", "HSEsol single point with band energies (40 atoms, 3×3×3 k-mesh, bands at 1 k-point): 76 s on 16 vCPUs (AMD EPYC).", "Together these used 73 vCPU-minutes."]}}